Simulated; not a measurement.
{"title": "A matched pair for the selective deposition of Ru: Ru(tmm)(CO)₃, with SiMe₂(NMe₂)₂ as the inhibitor, on oxidised Cu and on SiOCH", "precursor": "Ru(tmm)(CO)₃ [tricarbonyl(trimethylenemethane)ruthenium]", "inhibitor": "SiMe₂(NMe₂)₂ [bis(dimethylamino)dimethylsilane]", "co-reactant": "H₂ [hydrogen]", "series": ["Selective deposition: Ru(tmm)(CO)₃ [tricarbonyl(trimethylenemethane)ruthenium], after SiMe₂(NMe₂)₂ [bis(dimethylamino)dimethylsilane], on two surfaces. The first is each member in turn, and the second is methylated amorphous SiO₂ (a model of SiOCH), with 2.8 Si–CH₃ and 1.4 OH per nm²"], "method": "Plane-wave PAW DFT, on periodic slabs. Learned potentials quenched any glass and proposed the poses and paths, and r²SCAN+rVV10 refined the lowest, so it gives the structures, bond lengths and charges. The other functionals' energies are single points on those structures, with hybrids only where the slab has a gap. A lower pose or path may exist, and only a few sorts of first reaction were searched. On a layer those were up to three sorts at what is left of the surface, and one attack on the inhibitor.", "known_errors": "Such calculations failed our test of whether they predict a measured selectivity. A kinetic rule, which we fixed beforehand, turned their energies into a call of growth on one surface, on the other, or with no selectivity. It was right for 22 of 50 published cases (44%), where always saying “no selectivity” is right for 25. Of the 25 selective cases it got 6 and had 3 backwards, and it called 9 of the other 25 selective. Where all the functionals agreed it was right for 19 of 38. On 24 further cases it got 11, as does that same guess. This tests the slabs, the energies and that rule together, and says nothing of any one energy's accuracy. The simpler comparisons of rates that are given here weren't tested themselves, and neither they nor the methods' agreement should be read as a forecast of whether or where a film grows. Each surface is one small, ideal patch, which is taken to stay as it is. A rate is that of the most reactive site that was found, however scarce, so a face with few such sites can seem as reactive as one with many. Steps, grain boundaries, dirt, later reactions, the precursor's decomposition in the gas and the growth of nuclei are left out, so a ratio of first steps' rates isn't a film's selectivity. This method's transition states missed our check against measurements: r²SCAN+rVV10 put 18 of 19, mostly of small molecules on silicon and metals, lower against the gas than experiments do, and was off by 0.38 eV on average (76% of their mean size, or 3.7 decades in a rate at 250 °C), and rev-vdW-DF2 by 0.30 eV (59%). A second check judged r²SCAN+rVV10's mean errors by pass marks that we fixed beforehand. Its measurements are mostly of small molecules, and its desorptions mostly of weakly bound ones, near 200 K. The 55 free-energy barriers to desorption from metals were 22% off, mostly too high, which passes, but is no better than guessing one value for all (rev-vdW-DF2 was 30% off, mostly too low, and misses). Without Au and Ag r²SCAN+rVV10's error is 32%, which would miss. The 31 on bare oxides and graphite were 18% off, which passes (rev-vdW-DF2 was 29% off, and misses). The 20 prefactors of desorption were 1.5 decades off, mostly too high, which only just passes, but is no better than guessing one value for all. The 16 free-energy barriers to a first reaction on metals were 26% off, mostly too low, which misses (rev-vdW-DF2 was 26% off, mostly too low, and misses). The 14 free-energy barriers to a layer's decomposition on metals were 51% off, mostly too high, which misses, and is no better than guessing one value for all (rev-vdW-DF2 was 50% off, and misses). The worst was four times too high, in a perfect layer that left its fragments no free site, and 3 more layers gave no value. The 10 chances that a precursor reacts at a collision were 4.2 decades off, too high in 8, which misses, and is no better than guessing one value for all (rev-vdW-DF2 was 4.0 decades off, too high in 8, and misses). About half of those references are our estimates from the dose that saturates a face, whereas the calculation is for its best site. The 12 chances that H₂ or CH₄ reacts at a collision with a metal were 1.6 decades off, too high in 12, which passes (rev-vdW-DF2 was 1.0 decades off, too high in 10, and passes). The 43 full layers' densities were 27% off, which misses. On metals the outcome was right for 42 of 43 molecules that react on heating, and 18 of 27 that leave whole, which misses. Another 5 of its slowest cases hadn't ended. No rate was checked for a precursor of Mo, Ru or Hf, on a native oxide, or for any precursor on a layer. The SiOCH slab may not be in its lowest form. ", "definitions": "Energies are electronic ones, in eV, with no zero-point term. A binding energy, a top and a reaction energy count from the surface and the molecule apart, and are negative where they lie lower. A reaction's top is its highest saddle, or what stands in for one, and its products may lie higher still. Its barrier is that top above the whole molecule's bound state, as it's given. No barrier was searched between that state and the gas or a path's start, so the desorption barrier is taken as the binding's size. A reaction's values are those of the site where its path was followed, and its product may lie lower at another. A table of the fastest reaction's rates takes each method's own fastest at each temperature. But on a layer each reaction's way in from the gas was followed too, and gives the top where it's the harder step. A layer's loss counts from the intact layer, with any co-reactant apart. It's that of one of the better-held molecules, so a weaker one may go sooner, and the last ones later. A method that has no value for it is given r²SCAN+rVV10's in the fates. Those and the uptakes are a freshly dosed layer's, before any co-reactant. A star marks what is bound to the surface, and ·H a molecule or ligand that has taken up a hydrogen.", "rates": {"about": "Rates are by transition-state theory, from each named method's energies on r²SCAN+rVV10's structures, with a value for each temperature. The spread is the range of the methods' logarithms. rev-vdW-DF2 and optB88-vdW are close kin, so their agreement shows little. Gases are ideal, with their translation, rigid rotation, symmetry number and spin. Calculated vibrations are r²SCAN+rVV10's harmonic ones, of the whole molecule and of the surface's light atoms that it engages. A small imaginary one counts as real, and any under 50 cm⁻¹ is raised to that. Estimated vibrations come from a rule of ours, which turns a gas's rigid motions into soft vibrations and is fitted to calculated ones, so their prefactors are only typical ones. On 919 calculated states, most of them outside that fit, it misses the free energy's thermal part by 12% on average (about 13-fold in a rate at 280 °C), and by far more with bulky ligands, so it's shifted to match a like calculated state where there is one. For a bulky precursor that is bonded or reacting on an insulator's layer, that shift instead comes from fits of ours to how tightly its structure is held, made on about 4,000 calculated states. With each face left out in turn, they miss those states' thermal part by 5% on average (about threefold in a rate at 250 °C). They're less sure in the most crowded states, and at a top that is no saddle. Every site is taken to cover 0.2 nm², to match the calculated one, to ignore its neighbours and to trap each molecule that strikes it while it's empty. Desorption follows from that by detailed balance. “At once” marks a constant over kT/h, about 10¹³ s⁻¹, where this theory fails and no spread is given. A reaction's rate is how fast an unreacted site is converted for good, if that were its only reaction. A product can fall back until its by-product leaves, or until a further step uses it up, which is assumed to take a second. Only the time that a site spends unreacted is counted, so a rate can exceed that step's. A layer's group that leaves as a molecule counts as lost only once it's in the gas. The rate includes the wait for a molecule, so it can't exceed the collisions, and methods that all reach that limit may still differ on the barrier. Tunnelling, other conformers and a weakly bound molecule's free gliding are left out, so the spread isn't the whole error. These are single steps on an ideal face, and not rates of growth.", "celsius": [150, 250, 350], "pressures_Pa": {"precursor": 10, "inhibitor": 100, "co-reactant": 100}}, "surfaces": {"oxidised Cu": {"is": "Cu₂O(100) with 5.6 bridging OH per nm² (a model of copper's native oxide)", "note": "A real native oxide is disordered, can have Cu(II) at its top, and has the metal beneath it. This slab has none of those, and no Cu that lacks a bond.", "slab's_band_edges_from_the_vacuum_eV": {"r²SCAN+rVV10": {"highest_filled": -4.16, "lowest_empty": -3.0}, "HSE06-D3(BJ)": {"highest_filled": -4.9, "lowest_empty": -2.51}}}, "SiOCH": {"is": "methylated amorphous SiO₂ (a model of SiOCH), with 2.8 Si–CH₃ and 1.4 OH per nm²", "note": "This is one patch of 1.5 nm² of one glass, whose sites differ from each other and from other patches'. It has strained small rings, and hollows about 5 Å deep. Its methyls are all on top, where a real low-k film also has them inside, and often pores.", "slab's_band_edges_from_the_vacuum_eV": {"r²SCAN+rVV10": {"highest_filled": -7.73, "lowest_empty": -1.43}, "HSE06-D3(BJ)": {"highest_filled": -8.57, "lowest_empty": -1.24}}}}, "precursor_on_the_clean_surfaces": {"SiOCH": {"cell": "1.45 nm², 109 atoms before the gas, 1×1 k-points and 540 eV", "whole_molecule": {"held_by": "1 hydrogen bond between its O and the face's H", "shortest_distances_Å": {"its O to the face's H": 2.1}, "bader_charge_of_the_bound_molecule_e": 0.0, "binding_energy_eV": {"r²SCAN+rVV10": -0.62, "rev-vdW-DF2": -0.55, "optB88-vdW": -0.78, "HSE06-D3(BJ)": -0.7, "ωB97M-V": -0.64, "spread": "0.23 eV (37%)"}, "vibrations": "calculated", "desorption": {"log10_prefactor_per_second_at_250_C": 17.4, "log10_rate_constant_per_second": {"r²SCAN+rVV10": [11.4, 12.6, "at once"], "rev-vdW-DF2": [12.3, "at once", "at once"], "optB88-vdW": [9.5, 11.0, 12.0], "HSE06-D3(BJ)": [10.5, 11.8, 12.7], "ωB97M-V": [11.2, 12.4, "at once"], "spread": [null, null]}}}, "fastest_reaction_by_r²SCAN+rVV10_at_250_C": {"equation": "O–H* + Ru(tmm)(CO)₃ → O–Ru(CO)₃(tmm·H)*", "doubts": ["Some of these results are doubtful; see the notes after them."], "sort": "addition of the face's O–H to its tmm ligand and its Ru", "lengths_at_its_top_Å": {"O–H, parting": 0.99, "H–C, forming": 1.87, "Ru–O, forming": 2.7}, "bader_charge_of_the_gas's_atoms_at_its_end_e": 0.73, "barrier_eV": {"r²SCAN+rVV10": 1.07, "rev-vdW-DF2": 1.01, "optB88-vdW": 1.0, "HSE06-D3(BJ)": 1.14, "ωB97M-V": 1.27, "spread": "0.27 eV (25%)"}, "top_eV": {"r²SCAN+rVV10": 0.46, "rev-vdW-DF2": 0.47, "optB88-vdW": 0.22, "HSE06-D3(BJ)": 0.44, "ωB97M-V": 0.63, "spread": "0.41 eV (89%)"}, "vibrations": "calculated", "log10_prefactor_per_second_at_250_C": 13.0, "notes_on_the_results": {"doubts": ["By r²SCAN+rVV10 at 250 °C its product mostly falls back, so its rate rests on the assumed further step, and would be higher if that is quicker.", "Its saddle is very loose, or another motion's.", "Its reaction energy is that of a lower form of the product, to which no way was calculated."]}}, "other_reactions": [{"equation": "Ru(tmm)(CO)₃ → Ru(tmm)(CO)₂* + CO", "r²SCAN+rVV10": {"reaction_energy_with_the_by_product_in_the_gas_eV": 1.17}}]}}, "inhibitor_on_the_clean_surfaces": {"oxidised Cu": {"cell": "1.43 nm², 120 atoms before the gas, 1×1 k-points and 540 eV", "whole_molecule": {"held_by": "2 hydrogen bonds between its N and the face's H", "shortest_distances_Å": {"its N to the face's H": 1.83}, "bader_charge_of_the_bound_molecule_e": 0.06, "binding_energy_eV": {"r²SCAN+rVV10": -1.06, "rev-vdW-DF2": -0.87, "optB88-vdW": -1.11, "HSE06-D3(BJ)": -1.1, "spread": "0.24 eV (23%)"}, "vibrations": "calculated", "desorption": {"log10_prefactor_per_second_at_250_C": 19.3, "log10_rate_constant_per_second": {"r²SCAN+rVV10": [7.8, 10.0, 11.5], "rev-vdW-DF2": [10.1, 11.9, 13.1], "optB88-vdW": [7.3, 9.6, 11.1], "HSE06-D3(BJ)": [7.4, 9.7, 11.2], "spread": [2.3, 2.0]}}}, "fastest_reaction_by_r²SCAN+rVV10_at_250_C": {"equation": "O–H* + SiMe₂(NMe₂)₂ → O–SiMe₂(NMe₂)* + HNMe₂", "sort": "exchange of its NMe₂ with the face's O–H", "lengths_at_its_top_Å": {"O–H, parting": 1.78, "H–N, forming": 1.04, "Si–O, forming": 2.31}, "barrier_eV": {"r²SCAN+rVV10": 0.84, "rev-vdW-DF2": 0.84, "optB88-vdW": 0.85, "HSE06-D3(BJ)": 0.99, "spread": "0.15 eV (18%)"}, "top_eV": {"r²SCAN+rVV10": -0.23, "rev-vdW-DF2": -0.03, "optB88-vdW": -0.26, "HSE06-D3(BJ)": -0.11, "spread": "0.23 eV (100%)"}, "reaction_energy_with_the_by_product_in_the_gas_eV": {"r²SCAN+rVV10": -1.19, "rev-vdW-DF2": -1.0, "optB88-vdW": -1.17, "HSE06-D3(BJ)": -1.33, "spread": "0.33 eV (28%)"}, "desorption_barrier_of_the_by_product_eV": {"r²SCAN+rVV10": 0.44, "rev-vdW-DF2": 0.37, "optB88-vdW": 0.49, "HSE06-D3(BJ)": 0.48, "spread": "0.12 eV (27%)"}, "vibrations": "calculated", "log10_prefactor_per_second_at_250_C": 12.2}, "log10_rate_of_the_fastest_reaction_per_site_per_second": {"r²SCAN+rVV10": [-0.7, -0.9, -1.1], "rev-vdW-DF2": [-3.1, -2.9], "optB88-vdW": [-0.4, -0.7, -0.9], "HSE06-D3(BJ)": [-2.2, -2.1, -2.1]}, "other_reactions": [{"equation": "SiMe₂(NMe₂)₂ → SiMe₂(NMe₂)* + NMe₂*, with further changes of bonds", "doubts": ["Some of these results are doubtful; see the notes after them."], "r²SCAN+rVV10": {"reaction_energy_eV": -1.73}, "notes_on_the_results": {"doubts": ["One of its bonds parts where no saddle was located, so its saddle is that of another stage.", "Bonds other than its own changed too, and the energies include that."]}}]}, "SiOCH": {"cell": "1.45 nm², 109 atoms before the gas, 1×1 k-points and 540 eV", "whole_molecule": {"held_by": "1 hydrogen bond between its N and the face's H", "shortest_distances_Å": {"its N to the face's H": 1.6}, "bader_charge_of_the_bound_molecule_e": 0.1, "binding_energy_eV": {"r²SCAN+rVV10": -0.92, "rev-vdW-DF2": -0.86, "optB88-vdW": -1.1, "HSE06-D3(BJ)": -0.95, "ωB97M-V": -0.9, "spread": "0.24 eV (26%)"}, "vibrations": "calculated", "desorption": {"log10_prefactor_per_second_at_250_C": 18.3, "log10_rate_constant_per_second": {"r²SCAN+rVV10": [8.5, 10.4, 11.6], "rev-vdW-DF2": [9.1, 10.8, 12.0], "optB88-vdW": [6.3, 8.6, 10.1], "HSE06-D3(BJ)": [8.0, 10.0, 11.3], "ωB97M-V": [8.6, 10.5, 11.7], "spread": [2.2, 1.9]}}}, "fastest_reaction_by_r²SCAN+rVV10_at_250_C": {"equation": "O–H* + SiMe₂(NMe₂)₂ → O–SiMe₂(NMe₂)* + HNMe₂", "sort": "exchange of its NMe₂ with the face's O–H", "lengths_at_its_top_Å": {"O–H, parting": 1.72, "H–N, forming": 1.04, "Si–O, forming": 2.26}, "barrier_eV": {"r²SCAN+rVV10": 0.56, "rev-vdW-DF2": 0.56, "optB88-vdW": 0.52, "HSE06-D3(BJ)": 0.6, "ωB97M-V": 0.48, "spread": "0.12 eV (21%)"}, "top_eV": {"r²SCAN+rVV10": -0.36, "rev-vdW-DF2": -0.31, "optB88-vdW": -0.58, "HSE06-D3(BJ)": -0.35, "ωB97M-V": -0.42, "spread": "0.27 eV (75%)"}, "reaction_energy_with_the_by_product_in_the_gas_eV": {"r²SCAN+rVV10": -1.1, "rev-vdW-DF2": -1.01, "optB88-vdW": -1.2, "HSE06-D3(BJ)": -1.18, "ωB97M-V": -1.14, "spread": "0.19 eV (17%)"}, "desorption_barrier_of_the_by_product_eV": {"r²SCAN+rVV10": 0.42, "rev-vdW-DF2": 0.39, "optB88-vdW": 0.57, "HSE06-D3(BJ)": 0.47, "ωB97M-V": 0.46, "spread": "0.18 eV (43%)"}, "vibrations": "calculated", "log10_prefactor_per_second_at_250_C": 11.1}, "log10_rate_of_the_fastest_reaction_per_site_per_second": {"r²SCAN+rVV10": [0.3, -0.2, -0.5], "rev-vdW-DF2": [-0.3, -0.6, -0.9], "optB88-vdW": [2.9, 2.0, 1.3], "HSE06-D3(BJ)": [0.3, -0.2, -0.5], "ωB97M-V": [1.1, 0.5, 0.1], "spread": [3.2, 2.6, 2.2]}}}, "inhibitor_layers": {"oxidised Cu": {"form": "a layer of SiC₄H₁₂N from SiMe₂(NMe₂)₂, held by Si–O bonds, in place of some of the face's H (SiMe₂(NMe₂)₂ + H* → SiC₄H₁₂N* + C₂H₇N)", "molecules_in_the_cell": 2, "molecules_per_nm2": 1.4, "height_Å": 3.9, "bonds_to_the_face": {"Si–O": {"for_each_molecule": 1.0, "mean_Å": 1.64}}, "hydrogen_bonds": {"the face's O–H to its N": {"for_each_molecule": 1.0, "mean_Å": 2.0}}, "share_of_the_face_hidden_from_above": 0.59, "widest_opening_from_above_Å": 3.9, "widest_opening_with_one_missing_Å": 8.7, "face's_protons_left_in_the_cell": {"O–H": 6}, "energy_of_adding_the_first_eV": {"r²SCAN+rVV10": -1.23, "rev-vdW-DF2": -1.04, "optB88-vdW": -1.22, "HSE06-D3(BJ)": -1.37, "spread": "0.33 eV (27%)"}, "loss_by_heat": {"equation": "C₄H₁₂NOSi* + H* → C₄H₁₃NOSi", "doubts": ["Some of these results are doubtful; see the notes after them."], "top_eV": {"r²SCAN+rVV10": 1.94, "rev-vdW-DF2": 1.99, "optB88-vdW": 2.07, "HSE06-D3(BJ)": 2.63, "spread": "0.69 eV (36%)"}, "note": "In r²SCAN+rVV10 its top is crossed far faster than this, and the rate is set by the escape of what leaves.", "reaction_energy_with_the_by_product_adsorbed_eV": {"r²SCAN+rVV10": 1.8, "rev-vdW-DF2": 1.85, "optB88-vdW": 1.93, "HSE06-D3(BJ)": 2.49, "spread": "0.69 eV (38%)"}, "reaction_energy_with_the_by_product_in_the_gas_eV": {"r²SCAN+rVV10": 3.55, "rev-vdW-DF2": 3.21, "optB88-vdW": 3.52, "HSE06-D3(BJ)": 4.46, "spread": "1.25 eV (35%)"}, "vibrations": "calculated", "log10_rate_per_molecule_per_second": {"r²SCAN+rVV10": [-21.8, -13.9, -8.6], "rev-vdW-DF2": [-17.7, -10.6, -5.8], "optB88-vdW": [-21.5, -13.7, -8.4], "HSE06-D3(BJ)": [-32.6, -22.6, -15.9], "spread": [14.9, 12.0, 10.1]}, "notes_on_the_results": {"doubts": ["A stretch of its way has no located saddle, and a higher one may lie there.", "Its saddle is very loose, or another motion's."]}}, "loss_by_H₂": {"equation": "C₄H₁₂NOSi* + H₂ → C₄H₁₃NOSi + H*", "top_eV": {"r²SCAN+rVV10": 0.84, "rev-vdW-DF2": 0.89, "optB88-vdW": 0.94, "HSE06-D3(BJ)": 0.92, "spread": "0.10 eV (12%)"}, "reaction_energy_with_the_by_product_in_the_gas_eV": {"r²SCAN+rVV10": 0.91, "rev-vdW-DF2": 0.79, "optB88-vdW": 1.11, "HSE06-D3(BJ)": 1.05, "spread": "0.32 eV (35%)"}, "vibrations": "calculated", "log10_rate_per_molecule_per_second": {"r²SCAN+rVV10": [-6.9, -4.9, -3.6], "rev-vdW-DF2": [-7.5, -5.4, -3.9], "optB88-vdW": [-8.1, -5.9, -4.4], "HSE06-D3(BJ)": [-7.9]}}}, "SiOCH": {"form": "a layer of SiC₄H₁₂N from SiMe₂(NMe₂)₂, held by Si–O bonds, in place of some of the face's H (SiMe₂(NMe₂)₂ + H* → SiC₄H₁₂N* + C₂H₇N)", "doubts": ["Some of these results are doubtful; see the notes after them."], "molecules_in_the_cell": 1, "molecules_per_nm2": 0.7, "height_Å": 3.2, "bonds_to_the_face": {"Si–O": {"for_each_molecule": 1.0, "mean_Å": 1.64}}, "share_of_the_face_hidden_from_above": 0.26, "widest_opening_from_above_Å": 9.1, "face's_protons_left_in_the_cell": {"O–H": 1}, "energy_of_adding_the_first_eV": {"r²SCAN+rVV10": -1.12, "rev-vdW-DF2": -1.04, "optB88-vdW": -1.25, "HSE06-D3(BJ)": -1.21, "ωB97M-V": -1.17, "spread": "0.21 eV (19%)"}, "loss_by_H₂": {"equation": "C₄H₁₂NSi* + H₂ → C₄H₁₃NSi + H*", "top_eV": {"r²SCAN+rVV10": 2.5, "rev-vdW-DF2": 2.39, "optB88-vdW": 2.48, "HSE06-D3(BJ)": 2.52, "ωB97M-V": 2.64, "spread": "0.25 eV (10%)"}, "reaction_energy_with_the_by_product_in_the_gas_eV": {"r²SCAN+rVV10": 1.63, "rev-vdW-DF2": 1.53, "optB88-vdW": 1.8, "HSE06-D3(BJ)": 1.63, "ωB97M-V": 1.66, "spread": "0.27 eV (17%)"}, "vibrations": "calculated", "log10_rate_per_molecule_per_second": {"r²SCAN+rVV10": [-27.3, -21.5, -17.5], "rev-vdW-DF2": [-25.9, -20.4, -16.6], "optB88-vdW": [-27.0, -21.2, -17.3], "HSE06-D3(BJ)": [-27.5, -21.6, -17.6], "ωB97M-V": [-28.9, -22.8, -18.6], "spread": [3.0, 2.4, 2.0]}}, "notes_on_the_results": {"doubts": ["The layer that we call full hides 26% of the face, not counting the face's own groups, and has an opening 9.1 Å wide. One more molecule can be added, and only our criterion on its energy stops the layer there."]}}}, "precursor_on_a_full_layer": {"oxidised Cu": {"cell": "1.43 nm², with 154 atoms in the slab and its layer, 1×1 k-points and a cutoff of 540 eV", "not_searched": ["The clean face's reaction Ru(tmm)(CO)₃ → C₇H₅O₃Ru* + H*, by C–H scission wasn't searched here."], "whole_molecule": {"held_by": "no bond or hydrogen bond, going by distances", "shortest_distances_Å": {"its C to the face's H": 2.19}, "height_of_its_Ru_above_the_undisturbed_layer's_highest_heavy_atom_Å": 1.1, "bader_charge_of_the_bound_molecule_e": -0.01, "binding_energy_eV": {"r²SCAN+rVV10": -0.71, "rev-vdW-DF2": -0.5, "optB88-vdW": -0.76, "HSE06-D3(BJ)": -0.71, "spread": "0.26 eV (37%)"}, "vibrations": "estimated", "desorption": {"log10_prefactor_per_second_at_250_C": 17.6, "log10_rate_constant_per_second": {"r²SCAN+rVV10": [10.4, 11.8, 12.7], "rev-vdW-DF2": ["at once", "at once", "at once"], "optB88-vdW": [9.8, 11.3, 12.3], "HSE06-D3(BJ)": [10.5, 11.8, 12.7]}}}, "fastest_reaction_by_r²SCAN+rVV10_at_250_C": {"equation": "Ru(tmm)(CO)₃ → Ru(tmm)(CO)₂* + CO", "sort": "loss of its CO to the gas", "lengths_at_its_top_Å": {"Ru–C, parting": 3.18, "Ru–O, forming": 2.85}, "barrier_eV": {"r²SCAN+rVV10": 1.62, "rev-vdW-DF2": 1.87, "optB88-vdW": 1.81, "HSE06-D3(BJ)": 2.04, "spread": "0.42 eV (26%)"}, "top_eV": {"r²SCAN+rVV10": 0.91, "rev-vdW-DF2": 1.37, "optB88-vdW": 1.05, "HSE06-D3(BJ)": 1.33, "spread": "0.46 eV (51%)"}, "reaction_energy_with_the_by_product_in_the_gas_eV": {"r²SCAN+rVV10": 1.05, "rev-vdW-DF2": 1.43, "optB88-vdW": 1.14, "HSE06-D3(BJ)": 1.11, "spread": "0.38 eV (36%)"}, "desorption_barrier_of_the_by_product_eV": {"r²SCAN+rVV10": 0.37, "rev-vdW-DF2": 0.21, "optB88-vdW": 0.24, "HSE06-D3(BJ)": 0.02, "spread": "0.35 eV (95%)"}, "vibrations": "calculated and estimated", "log10_prefactor_per_second_at_250_C": 12.3}, "log10_rate_of_the_fastest_reaction_per_site_per_second": {"r²SCAN+rVV10": [-13.0, -10.8, -9.2], "rev-vdW-DF2": [-18.4, -15.2, -12.9], "optB88-vdW": [-14.6, -12.0, -10.3], "HSE06-D3(BJ)": [-18.0, -14.8, -12.6], "spread": [5.4, 4.4, 3.7]}, "other_reactions": [{"equation": "O–H* + Ru(tmm)(CO)₃ → O–Ru(CO)₃(tmm·H)*", "notes_on_the_results": {"doubts": ["At 250 °C its product mostly falls back."]}}, {"equation": "[C₄H₁₂NSi]* + Ru(tmm)(CO)₃ → [C₄H₁₂NSi]Ru(tmm)(CO)₂* + CO, where the inhibitor's group is in square brackets", "doubts": ["Some of these results are doubtful; see the notes after them."], "r²SCAN+rVV10": {"top_eV": 1.51, "reaction_energy_with_the_by_product_in_the_gas_eV": 0.83}, "notes_on_the_results": {"doubts": ["Its saddle wasn't followed down to the reactants and the products."]}}]}, "SiOCH": {"cell": "1.45 nm², with 126 atoms in the slab and its layer, 1×1 k-points and a cutoff of 540 eV", "whole_molecule": {"held_by": "no bond or hydrogen bond, going by distances", "shortest_distances_Å": {"its H to the face's Si": 2.91}, "height_of_its_Ru_above_the_undisturbed_layer's_highest_heavy_atom_Å": -0.1, "bader_charge_of_the_bound_molecule_e": -0.01, "binding_energy_eV": {"r²SCAN+rVV10": -0.59, "rev-vdW-DF2": -0.53, "optB88-vdW": -0.8, "HSE06-D3(BJ)": -0.67, "ωB97M-V": -0.62, "spread": "0.27 eV (46%)"}, "vibrations": "estimated", "desorption": {"log10_prefactor_per_second_at_250_C": 17.6, "log10_rate_constant_per_second": {"r²SCAN+rVV10": [11.8, 13.0, "at once"], "rev-vdW-DF2": [12.5, "at once", "at once"], "optB88-vdW": [9.3, 10.9, 12.0], "HSE06-D3(BJ)": [10.9, 12.2, 13.0], "ωB97M-V": [11.4, 12.6, "at once"], "spread": [3.2, null, null]}}}, "fastest_reaction_by_r²SCAN+rVV10_at_250_C": {"equation": "O–H* + Ru(tmm)(CO)₃ → O–Ru(CO)₃(tmm·H)*", "doubts": ["Some of these results are doubtful; see the notes after them."], "sort": "addition of the face's O–H to its tmm ligand and its Ru", "lengths_at_its_top_Å": {"O–H, parting": 1.13, "H–C, forming": 1.52, "Ru–O, forming": 2.19}, "barrier_eV": {"r²SCAN+rVV10": 1.3, "rev-vdW-DF2": 1.31, "optB88-vdW": 1.26, "HSE06-D3(BJ)": 1.44, "ωB97M-V": 1.46, "spread": "0.20 eV (15%)"}, "top_eV": {"r²SCAN+rVV10": 0.71, "rev-vdW-DF2": 0.77, "optB88-vdW": 0.46, "HSE06-D3(BJ)": 0.77, "ωB97M-V": 0.84, "spread": "0.38 eV (54%)"}, "vibrations": "estimated", "log10_prefactor_per_second_at_250_C": 12.4, "notes_on_the_results": {"doubts": ["By r²SCAN+rVV10 at 250 °C its product mostly falls back, so its rate rests on the assumed further step, and would be higher if that is quicker.", "Its saddle wasn't followed down to the reactants and the products.", "Its product is a lower form that another search met, perhaps at another place, and no path to that form was searched."]}}, "log10_rate_of_the_fastest_reaction_per_site_per_second": {"rev-vdW-DF2": [-14.9, -14.7, -12.6], "optB88-vdW": [-10.2, -10.9, -10.5], "HSE06-D3(BJ)": [-13.8, -13.8, -12.5], "ωB97M-V": [-11.9, -12.2, -11.0]}, "other_reactions": [{"equation": "[C₄H₁₂NSi]* + Ru(tmm)(CO)₃ → [C₄H₁₂NSi]Ru(tmm)(CO)₂* + CO, where the inhibitor's group is in square brackets", "doubts": ["Some of these results are doubtful; see the notes after them."], "r²SCAN+rVV10": {"top_eV": 1.36, "reaction_energy_with_the_by_product_in_the_gas_eV": 0.77}, "notes_on_the_results": {"doubts": ["Its saddle wasn't followed down to the reactants and the products."]}}]}}, "precursor_on_a_layer_with_one_molecule_missing": {"oxidised Cu": {"cell": "1.43 nm², with 137 atoms in the slab and its layer, 1×1 k-points and a cutoff of 540 eV", "not_searched": ["The clean face's reaction Ru(tmm)(CO)₃ → C₇H₅O₃Ru* + H*, by C–H scission wasn't searched here."], "whole_molecule": {"held_by": "hydrogen bonding of its O to the face's H", "shortest_distances_Å": {"its O to the face's H": 2.2}, "height_of_its_Ru_above_the_undisturbed_layer's_highest_heavy_atom_Å": 0.4, "bader_charge_of_the_bound_molecule_e": -0.03, "binding_energy_eV": {"r²SCAN+rVV10": -0.78, "rev-vdW-DF2": -0.57, "optB88-vdW": -0.82, "HSE06-D3(BJ)": -0.78, "spread": "0.25 eV (32%)"}, "vibrations": "estimated", "desorption": {"log10_prefactor_per_second_at_250_C": 17.6, "log10_rate_constant_per_second": {"r²SCAN+rVV10": [9.6, 11.1, 12.2], "rev-vdW-DF2": ["at once", "at once"], "optB88-vdW": [9.1, 10.8, 11.8], "HSE06-D3(BJ)": [9.6, 11.2, 12.2]}}}, "fastest_reaction_by_r²SCAN+rVV10_at_250_C": {"equation": "Ru(tmm)(CO)₃ → Ru(tmm)(CO)₂* + CO", "doubts": ["Some of these results are doubtful; see the notes after them."], "sort": "loss of its CO to the gas", "lengths_at_its_top_Å": {"Ru–C, parting": 3.16, "Ru–O, forming": 2.85}, "barrier_eV": {"r²SCAN+rVV10": 1.24, "rev-vdW-DF2": 1.32, "optB88-vdW": 1.27, "HSE06-D3(BJ)": 1.54, "spread": "0.30 eV (24%)"}, "top_eV": {"r²SCAN+rVV10": 0.46, "rev-vdW-DF2": 0.75, "optB88-vdW": 0.46, "HSE06-D3(BJ)": 0.77, "spread": "0.31 eV (67%)"}, "reaction_energy_with_the_by_product_in_the_gas_eV": {"r²SCAN+rVV10": 0.47, "rev-vdW-DF2": 0.66, "optB88-vdW": 0.38, "HSE06-D3(BJ)": 0.32, "spread": "0.34 eV (72%)"}, "desorption_barrier_of_the_by_product_eV": {"r²SCAN+rVV10": 0.55, "rev-vdW-DF2": 0.36, "optB88-vdW": 0.39, "HSE06-D3(BJ)": 0.18, "spread": "0.37 eV (67%)"}, "vibrations": "calculated and estimated", "log10_prefactor_per_second_at_250_C": 13.0, "notes_on_the_results": {"doubts": ["Its saddle wasn't followed down to the reactants and the products."]}}, "log10_rate_of_the_fastest_reaction_per_site_per_second": {"r²SCAN+rVV10": [-6.9, -4.9], "rev-vdW-DF2": [-10.4, -8.5, -7.3], "optB88-vdW": [-6.9, -4.9], "HSE06-D3(BJ)": [-10.6, -8.7, -7.4]}, "other_reactions": [{"equation": "O–H* + Ru(tmm)(CO)₃ → O–Ru(CO)₃(tmm·H)*", "notes_on_the_results": {"doubts": ["At 250 °C its product mostly falls back."]}}, {"equation": "[C₄H₁₂NSi]* + Ru(tmm)(CO)₃ → [C₄H₁₂NSi]Ru(tmm)(CO)₂* + CO, where the inhibitor's group is in square brackets", "doubts": ["Some of these results are doubtful; see the notes after them."], "r²SCAN+rVV10": {"top_eV": 1.48, "reaction_energy_with_the_by_product_in_the_gas_eV": 0.88}, "notes_on_the_results": {"doubts": ["Its saddle wasn't followed down to the reactants and the products."]}}]}, "SiOCH": "The cell holds one molecule, so this is the clean surface."}, "comparison": {"about": "These are calculated steps on ideal slabs, and no forecast of whether or where a film grows, even where the methods agree. A rule that we built on such steps called 22 of 50 published cases of selective deposition rightly (44%), where always saying “no selectivity” gets 25. What follows comes from the same states as the rates above. The precursor's uptake is how often an empty site gains it for at least a second. Where the bound molecule stays that long, every collision is assumed to count, less any that a calculated saddle before that state turns back. Otherwise it's the collisions times the chance of its likeliest reaction that leaves its central atom there. It has a range where a product can fall back or carry that atom off, or where the whole molecule, if it ignored its neighbours, would fill most sites but leaves within a second, as the further step that uses that state up takes a second or no time. Where r²SCAN+rVV10 has a by-product leave within that second, its calculated exit is the further step, and gives no range. By our own criterion the inhibitor stays where a lone molecule takes the layer's form within 100 s at 100 Pa, and then can't return to the gas within a second. A form that loses an H to a metal, or an acidic one to a bare metallic nitride's N or a metal's adsorbed O (whose hop to the metal is assumed), stays instead unless it's over 0.2 eV uphill in free energy, with that H adsorbed or gone as H₂ at 0.1 Pa, and always where we lack the H's energy. The layer is then taken to be complete, unless heat removes one of its molecules, or takes one over the top of a scission on a metal (other than a β hydrogen's), within a second, which may only thin it, and the precursor then has no rate. Nor has it where a form that wouldn't last crosses such a top, or loses one of two fragments other than H, sooner than it returns to the gas. Otherwise, where no form stays the surface is taken to be clean, though a few molecules may still break there, and where only another form does, whose layer wasn't calculated, the precursor has no rate. A layer is full by our own cut-off on what a further molecule gains, and a missing molecule's site is as it was before the inhibitor came. Further bonds, cross-links and reactions of a molecule's leftover ligands are left out, and only a few sorts of loss were searched. A form that has given off a by-product is assumed not to return, though on a hydroxylated oxide it might, by taking a neighbouring OH's proton.", "the_inhibitor's_fate": {"oxidised Cu": {"r²SCAN+rVV10": ["stays", "stays", "stays"], "rev-vdW-DF2": ["reacts too slowly to stay", "reacts too slowly to stay", "reacts too slowly to stay"], "optB88-vdW": ["stays", "stays", "stays"], "HSE06-D3(BJ)": ["reacts too slowly to stay", "reacts too slowly to stay", "reacts too slowly to stay"]}, "SiOCH": {"note": "These leave out its decomposition, which has no calculated rate.", "r²SCAN+rVV10": ["stays", "stays", "stays"], "rev-vdW-DF2": ["stays", "stays", "stays"], "optB88-vdW": ["stays", "stays", "stays"], "HSE06-D3(BJ)": ["stays", "stays", "stays"], "ωB97M-V": ["stays", "stays", "stays"]}}, "log10_of_the_precursor's_uptake_on_oxidised Cu_over_that_on_SiOCH": {"without the inhibitor": {"r²SCAN+rVV10": ["-0.4 to 3.3", "-0.2 to 3.2", "-0.8 to 4.7"], "rev-vdW-DF2": ["-5.2 to 1.0", "-4.5 to 2.6", "-4.3 to 4.3"], "optB88-vdW": ["-4.9 to 0.8", "-4.9 to 1.8", "-4.3 to 3.7"], "HSE06-D3(BJ)": ["-4.1 to 1.6", "-2.7 to 1.9", "-3.7 to 3.6"], "spread": [4.8, 4.7, 3.5]}}, "at_250_C": {"the inhibitor": "By r²SCAN+rVV10, on oxidised Cu the inhibitor stays, and on SiOCH it stays. On oxidised Cu one more molecule would still lower the free energy, by about 0.8 eV, so a real layer is probably denser, and may block better. On oxidised Cu each of its molecules keeps a reactive group on its Si, whose further reactions are left out. On SiOCH one more molecule would still lower the free energy, by about 0.5 eV, so a real layer may be denser, and may block better. On SiOCH the layer that we call full hides only 26% of the face, not counting any groups of the face's own. On SiOCH each of its molecules keeps a reactive group on its Si, whose further reactions are left out. On SiOCH no rate is given for the layer's loss by heat. By rev-vdW-DF2 and HSE06-D3(BJ), on oxidised Cu it reacts too slowly to stay.", "without the inhibitor": "By r²SCAN+rVV10, on oxidised Cu the precursor is taken up by reacting (Ru(tmm)(CO)₃ → Ru(tmm)(CO)₂* + CO), at about 10^-6 s⁻¹, or at about 10^-3 s⁻¹ if the product of another path (O–H* + Ru(tmm)(CO)₃ → O–Ru(CO)₃(tmm·H)*), which can fall back, is used up at once. On oxidised Cu that reaction may have an easier way than the one that is given, so the rate may be too low. On SiOCH the precursor is taken up by reacting (O–H* + Ru(tmm)(CO)₃ → O–Ru(CO)₃(tmm·H)*), at about 10^-6 s⁻¹. On SiOCH that reaction may have an easier way than the one that is given, so the rate may be too low. Its calculated uptake is left undecided between the two by all 4 methods. It's under 10^-4 s⁻¹ on both by rev-vdW-DF2 and HSE06-D3(BJ)."}}}